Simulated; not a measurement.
{"material": "A free film of monoclinic (P2₁/c) Hf0.5Zr0.5O2 with (-111) faces, 6 layers of cations thick, in a 2×1 cell, at its crystal's own lattice, bare, doped with 1 × (2 La for Hf and 1 O vacancy) in the cell", "series": ["A free film of monoclinic (P2₁/c) Hf0.5Zr0.5O2 with (-111) faces, 6 layers of cations thick, at its crystal's own lattice, bare, doped with 1 × (2 La for Hf and 1 O vacancy) in the cell. What changes is the cell, in which a larger one dilutes the dopants.", "A free film of a compound in the phase monoclinic (P2₁/c) with (-111) faces, 6 layers of cations thick, in a 2×1 cell, at its crystal's own lattice, bare, doped with 1 × (2 La for the host's cation and 1 O vacancy) in the cell. What changes is the compound.", "A free film of monoclinic (P2₁/c) Hf0.5Zr0.5O2 with (-111) faces, 6 layers of cations thick, in a 2×1 cell, at its crystal's own lattice, bare, doped with 1 × (a dopant's neutral group) in the cell. What changes is the dopant.", "A free film of Hf0.5Zr0.5O2, 6 layers of cations thick, with 8 in each, at its crystal's own lattice, doped with 1 × (2 La for Hf and 1 O vacancy) in the cell. What changes is the phase and its face."], "method": "Plane-wave PAW DFT in VASP 6.6.1, with static nuclei and a 600 eV cutoff, on a neutral periodic film of Zr24Hf22La2O95 with 14 Å of vacuum and a dipole correction. It was cut from the crystal's r²SCAN+rVV10 structure (indexed on a cell of 5.107, 5.209 and 5.268 Å at 90.0°, 99.2° and 90.0°), with a face of 13.452 × 7.295 Å at 63.6°. Hf and Zr fill alternate planes, which cross the film. Energies are on a 1×1 k-mesh that is shifted off Γ. Levels are on a 1×2 one with Γ, which can miss a band's edge, and so are HSE06's energies, as differences from r²SCAN+rVV10's. One-shot HSE06 is HSE06's energy and levels on r²SCAN+rVV10's orbitals, without self-consistency. There is no vibrational energy, substrate or electrode. The cell has 48 cation sites, 8 in each layer, so the dopants aren't dilute. At each depth the learned potential PET-MAD, with an electrostatic term of ours, searched their sites and surroundings, from the undoped film's r²SCAN+rVV10 structure. The dopants stay in the named layers of cations, or for an anion beside them, and anything that only balances their charge may lie about a layer further. The middle is only 2 layers under a face's, so it isn't the bulk. It is both central layers, which dopants may share, so the sign of the vacuum's step there can depend on which the search took. A dopant may also take a Zr's place, and that Zr then takes a nearby Hf's in its layer. r²SCAN+rVV10 relaxed the lowest few, with every atom free and steps from PET-MAD, and the other functionals' values are single points on the lowest that keeps the phase, or failing that the lowest. For the solution energy the undoped film takes up 2 cations of hexagonal La2O3 and gives off 2 cations of monoclinic HfO2. By our own mark, a doped film keeps its phase if the bonds of the half of its cations that lie furthest from the dopants are, as vectors, within 0.16 Å of the undoped film's on average.", "known_errors": ["r²SCAN+rVV10's segregation energies, against 4 estimated from annealed surfaces (Y in ZrO2 and Al2O3, Ca in MgO and Mg in Al2O3): 143% off on average (our mark is 50%), and 3 are too large in size; 4 of 4 have the right sign. This missed our marks. Their trends across dopants, and the solution energies, are unchecked.", "The crystals' ionisation energies in HSE06, one-shot or self-consistent, against 9 from photoemission on oxides and GaN: 7% off on average (our mark is 10%), and 3 are too large in size; the changes between them are 71% off (mark 50%), and 24 of 27 go the right way. This missed our marks.", "A search with twice the effort, from another seed, found a lower form, by over 0.05 eV a cell, in 3 of 35 of the dopants' depths that keep their phase. The largest gain was 1.05 eV a cell, or 70% of their mean solution energy.", "In PBEsol, Quantum ESPRESSO's energies for each area differ from VASP's by 1.1% on average, in 82 of our bare films.", "On average over the 306 of our bare Hf0.5Zr0.5O2 films that had both, one-shot HSE06 differs from self-consistent HSE06 by 0.2% in the energy for each area, +0.05 eV (+0.6%) in the ionisation energy and +0.13 eV (+2.4%) in the gap.", "A dopant's own empty level may be further off. One-shot gaps are wider than self-consistent ones by 10% in TiO2, 32% in CeO2, and within 5% of them in our other compounds that had both.", "A doped film often has several nearly tied forms, and which is lowest can change the vacuum's step by 1 eV, or as much as its whole size."], "thickness_at_the_crystal's_density_nm": 1.89, "segregation_energy_eV_per_La": {"about": "The film's energy with the dopants there, over that with them in its middle.", "in the top layer": {"r²SCAN+rVV10": -1.824, "r²SCAN": -1.791, "PBEsol": -1.687, "LDA": -1.757, "one-shot HSE06": -1.778, "methods_agree_on_the_sign": "yes"}, "in the second layer": {"r²SCAN+rVV10": -0.098, "r²SCAN": -0.111, "PBEsol": -0.157, "LDA": -0.201, "one-shot HSE06": -0.159, "methods_agree_on_the_sign": "yes"}}, "about_the_edges": "Against the vacuum beside each face. The film's own edges are its last filled and first empty levels, wherever in the film they lie.", "the_undoped_film's_own_edges_eV": {"r²SCAN+rVV10": {"top": {"ionisation_energy": 6.82, "electron_affinity": 2.88}, "bottom": {"ionisation_energy": 6.83, "electron_affinity": 2.89}, "gap": 3.94}, "one-shot HSE06": {"top": {"ionisation_energy": 7.57, "electron_affinity": 2.43}, "bottom": {"ionisation_energy": 7.59, "electron_affinity": 2.44}, "gap": 5.14}}, "about_the_sites": "Coordinations are Hoppe's effective ones, with their weighted bond lengths, and charges are Bader's. A vacancy's place is the undoped film's O site that is left over when the others are paired with the doped film's anions. Those often move so that two or more sites share the vacancy, and another of them, a few Å away, could then as well have been given.", "with_the_dopants": {"in the top layer": {"search": "PET-MAD relaxed 871 starts, of which 0 left the phase, and r²SCAN+rVV10 relaxed 3. Of PET-MAD's starts, 3 came from the forms that like dopants or hosts take. The others ended +0.02 and +0.19 eV from this one.", "r²SCAN+rVV10_change_in_the_bonds_far_from_them_A": 0.01, "that_change_in_each_layer_from_the_top_A": [0.35, 0.08, 0.02, 0.01, 0.01, 0.0], "solution_energy_eV_per_La": {"r²SCAN+rVV10": -0.704, "r²SCAN": -0.668, "PBEsol": -0.708, "LDA": -0.837, "one-shot HSE06": -0.717, "methods_agree_on_the_sign": "yes"}, "change_from_the_undoped_film_in_the_top's_vacuum_over_the_bottom's_eV": {"r²SCAN+rVV10": -0.82, "r²SCAN": -0.82, "PBEsol": -0.79, "LDA": -0.8}, "the_film's_own_edges_eV": {"r²SCAN+rVV10": {"top": {"ionisation_energy": 6.0, "electron_affinity": 2.05}, "bottom": {"ionisation_energy": 6.84, "electron_affinity": 2.89}, "gap": 3.95}, "one-shot HSE06": {"top": {"ionisation_energy": 6.76, "electron_affinity": 1.61}, "bottom": {"ionisation_energy": 7.59, "electron_affinity": 2.44}, "gap": 5.15}}, "r²SCAN+rVV10_sites": [{"what": "La", "depth_under_the_top_layer_A": -0.34, "coordination": 5.9, "bond_A": 2.412, "bader_charge_e": 2.16}, {"what": "La", "depth_under_the_top_layer_A": -0.56, "distances_to_those_before_A": [3.85], "coordination": 5.0, "bond_A": 2.337, "bader_charge_e": 2.14}, {"what": "O vacancy", "depth_under_the_top_layer_A": -1.2, "distances_to_those_before_A": [3.61, 2.04]}]}, "in the second layer": {"search": "PET-MAD relaxed 803 starts, of which 0 left the phase, and r²SCAN+rVV10 relaxed 3. Of PET-MAD's starts, 4 came from the forms that like dopants or hosts take. The others ended +0.07 and +0.10 eV from this one.", "r²SCAN+rVV10_change_in_the_bonds_far_from_them_A": 0.03, "that_change_in_each_layer_from_the_top_A": [0.19, 0.3, 0.09, 0.04, 0.02, 0.01], "solution_energy_eV_per_La": {"r²SCAN+rVV10": 1.022, "r²SCAN": 1.012, "PBEsol": 0.822, "LDA": 0.719, "one-shot HSE06": 0.901, "methods_agree_on_the_sign": "yes"}, "change_from_the_undoped_film_in_the_top's_vacuum_over_the_bottom's_eV": {"r²SCAN+rVV10": -0.16, "r²SCAN": -0.16, "PBEsol": -0.15, "LDA": -0.15}, "the_film's_own_edges_eV": {"r²SCAN+rVV10": {"top": {"ionisation_energy": 6.65, "electron_affinity": 3.09}, "bottom": {"ionisation_energy": 6.82, "electron_affinity": 3.27}, "gap": 3.56}, "one-shot HSE06": {"top": {"ionisation_energy": 7.4, "electron_affinity": 2.64}, "bottom": {"ionisation_energy": 7.57, "electron_affinity": 2.81}, "gap": 4.76}}, "r²SCAN+rVV10_sites": [{"what": "La", "depth_under_the_top_layer_A": 3.4, "coordination": 6.4, "bond_A": 2.363, "bader_charge_e": 2.12}, {"what": "La", "depth_under_the_top_layer_A": 3.15, "distances_to_those_before_A": [3.64], "coordination": 7.0, "bond_A": 2.421, "bader_charge_e": 2.14}, {"what": "O vacancy", "depth_under_the_top_layer_A": 3.49, "distances_to_those_before_A": [2.12, 1.74]}]}, "in the middle": {"search": "PET-MAD relaxed 879 starts, of which 0 left the phase, and r²SCAN+rVV10 relaxed 4. Of PET-MAD's starts, 5 came from the forms that like dopants or hosts take. The others ended +0.05, +0.05 and +0.27 eV from this one.", "r²SCAN+rVV10_change_in_the_bonds_far_from_them_A": 0.02, "that_change_in_each_layer_from_the_top_A": [0.01, 0.02, 0.07, 0.35, 0.1, 0.02], "solution_energy_eV_per_La": {"r²SCAN+rVV10": 1.12, "r²SCAN": 1.123, "PBEsol": 0.979, "LDA": 0.92, "one-shot HSE06": 1.06, "methods_agree_on_the_sign": "yes"}, "change_from_the_undoped_film_in_the_top's_vacuum_over_the_bottom's_eV": {"r²SCAN+rVV10": 0.34, "r²SCAN": 0.34, "PBEsol": 0.3, "LDA": 0.31}, "the_film's_own_edges_eV": {"r²SCAN+rVV10": {"top": {"ionisation_energy": 6.89, "electron_affinity": 3.09}, "bottom": {"ionisation_energy": 6.56, "electron_affinity": 2.76}, "gap": 3.8}, "one-shot HSE06": {"top": {"ionisation_energy": 7.64, "electron_affinity": 2.63}, "bottom": {"ionisation_energy": 7.31, "electron_affinity": 2.3}, "gap": 5.01}}, "r²SCAN+rVV10_sites": [{"what": "La", "depth_under_the_top_layer_A": 9.55, "coordination": 5.8, "bond_A": 2.374, "bader_charge_e": 2.14}, {"what": "La", "depth_under_the_top_layer_A": 9.33, "distances_to_those_before_A": [3.77], "coordination": 6.6, "bond_A": 2.377, "bader_charge_e": 2.13}, {"what": "O vacancy", "depth_under_the_top_layer_A": 9.76, "distances_to_those_before_A": [1.63, 4.14]}]}}, "r²SCAN+rVV10_structure_with_the_dopants_in_the_top_layer": {"cell_A": [[13.452, 0.0, 0.0], [3.239, 6.537, 0.0], [0.0, 0.0, 32.2]], "fractional_positions": {"O": "0.2349 0.8503 0.7831; 0.6568 0.4872 0.7789; 0.9337 0.9652 0.7725; 0.4023 0.0084 0.7718; 0.1867 0.5123 0.7664; 0.5298 0.1913 0.7660; 0.9174 0.5761 0.7608; 0.0491 0.1722 0.7558; 0.3970 0.5358 0.7409; 0.7363 0.1649 0.7237; 0.2413 0.1845 0.7213; 0.5158 0.6998 0.7175; 0.0273 0.7094 0.7121; 0.7318 0.7744 0.7117; 0.1912 0.8449 0.7039; 0.3945 0.2347 0.6869; 0.8931 0.2279 0.6857; 0.5714 0.3555 0.6741; 0.0697 0.3602 0.6740; 0.3477 0.8821 0.6664; 0.8534 0.8823 0.6648; 0.6929 0.5262 0.6544; 0.1957 0.5241 0.6517; 0.5585 0.9021 0.6451; 0.0553 0.9007 0.6351; 0.3946 0.5494 0.6262; 0.8950 0.5504 0.6258; 0.6755 0.0713 0.6212; 0.1744 0.0785 0.6197; 0.3581 0.1861 0.6084; 0.8504 0.2017 0.6077; 0.5453 0.6007 0.5880; 0.0486 0.5854 0.5854; 0.7248 0.7217 0.5770; 0.2258 0.7229 0.5754; 0.5042 0.2472 0.5695; 0.0017 0.2476 0.5688; 0.8477 0.8917 0.5564; 0.3464 0.8935 0.5555; 0.7078 0.2665 0.5414; 0.2089 0.2668 0.5406; 0.5479 0.9170 0.5285; 0.0475 0.9163 0.5280; 0.3295 0.4394 0.5222; 0.8276 0.4407 0.5220; 0.5056 0.5634 0.5104; 0.0042 0.5650 0.5094; 0.7004 0.9575 0.4898; 0.1990 0.9602 0.4893; 0.8776 0.0887 0.4781; 0.3786 0.0875 0.4780; 0.6555 0.6137 0.4716; 0.1563 0.6133 0.4709; 0.5000 0.2584 0.4580; 0.9989 0.2590 0.4577; 0.3611 0.6323 0.4432; 0.8604 0.6323 0.4426; 0.7001 0.2832 0.4307; 0.2003 0.2825 0.4306; 0.4814 0.8055 0.4243; 0.9808 0.8061 0.4242; 0.6580 0.9305 0.4123; 0.1582 0.9299 0.4120; 0.8505 0.3277 0.3913; 0.3506 0.3283 0.3913; 0.5316 0.4528 0.3805; 0.0316 0.4528 0.3803; 0.8077 0.9815 0.3734; 0.3080 0.9812 0.3734; 0.6533 0.6236 0.3604; 0.1532 0.6235 0.3603; 0.5135 0.0009 0.3457; 0.0134 0.0008 0.3456; 0.3546 0.6501 0.3326; 0.8545 0.6503 0.3325; 0.6334 0.1746 0.3258; 0.1335 0.1743 0.3258; 0.3113 0.2862 0.3137; 0.8110 0.2865 0.3137; 0.5082 0.6907 0.2943; 0.0081 0.6909 0.2942; 0.6838 0.8269 0.2835; 0.1838 0.8267 0.2834; 0.9597 0.3527 0.2772; 0.4598 0.3527 0.2772; 0.3009 0.9937 0.2543; 0.8009 0.9936 0.2543; 0.1667 0.3542 0.2435; 0.6667 0.3542 0.2435; 0.5127 0.0269 0.2340; 0.0127 0.0269 0.2339; 0.7829 0.5367 0.2308; 0.2830 0.5365 0.2307; 0.4705 0.6666 0.2170; 0.9705 0.6665 0.2169", "La": "0.5938 0.8393 0.7636; 0.8518 0.3190 0.7568", "Hf": "0.1050 0.8538 0.7550; 0.5735 0.3918 0.7397; 0.7533 0.2178 0.6577; 0.2538 0.2126 0.6567; 0.7340 0.7628 0.6466; 0.2320 0.7680 0.6429; 0.4056 0.5836 0.5598; 0.9044 0.5809 0.5591; 0.8848 0.1320 0.5460; 0.3854 0.1316 0.5458; 0.5588 0.9475 0.4616; 0.0579 0.9491 0.4612; 0.5374 0.4989 0.4487; 0.0371 0.4986 0.4481; 0.7101 0.3147 0.3643; 0.2102 0.3146 0.3643; 0.6918 0.8606 0.3497; 0.1919 0.8604 0.3496; 0.3661 0.6800 0.2619; 0.8661 0.6800 0.2619; 0.3423 0.2388 0.2531; 0.8422 0.2389 0.2531", "Zr": "0.3533 0.3001 0.7478; 0.0827 0.4041 0.7391; 0.3325 0.8528 0.7374; 0.8621 0.8496 0.7304; 0.5121 0.6683 0.6509; 0.0173 0.6639 0.6460; 0.9913 0.2138 0.6366; 0.4951 0.2130 0.6360; 0.6689 0.0282 0.5520; 0.1668 0.0321 0.5513; 0.6469 0.5801 0.5389; 0.1480 0.5802 0.5371; 0.8198 0.3967 0.4536; 0.3212 0.3952 0.4535; 0.7995 0.9451 0.4403; 0.2996 0.9453 0.4402; 0.4731 0.7638 0.3558; 0.9729 0.7641 0.3557; 0.9513 0.3158 0.3427; 0.4517 0.3159 0.3427; 0.6221 0.1306 0.2612; 0.1221 0.1307 0.2612; 0.5978 0.6812 0.2438; 0.0978 0.6812 0.2437"}}, "run_times": ["a crystal's r²SCAN+rVV10 relaxation in VASP, with steps from PET-MAD, 2 runs (12 atoms): 255 to 473 s each on 16 vCPUs (AMD EPYC).", "a search of the faces with the learned potential PET-MAD, 4 runs (72 to 144 atoms): 281 to 2,001 s each on 16 vCPUs (AMD EPYC, Intel Xeon).", "a film's r²SCAN+rVV10 relaxation in VASP, with steps from PET-MAD (72 atoms): 932 s on 16 vCPUs (AMD EPYC).", "a film's r²SCAN+rVV10 relaxation in VASP, with steps from PET-MAD, 14 runs (143 to 144 atoms): 1,360 to 5,679 s each on 32 vCPUs (AMD EPYC, Intel Xeon).", "a search of the dopants' sites with the learned potential PET-MAD, 12 runs (143 atoms): 448 to 1,561 s each on 32 vCPUs (AMD EPYC, Intel Xeon).", "a search of the dopants' sites with the learned potential PET-MAD, 3 runs (143 atoms): 100 to 216 s each on 8 vCPUs (AMD EPYC, Intel Xeon).", "a film's single points in VASP, in r²SCAN+rVV10, r²SCAN, PBEsol and the LDA, with Bader's charges by critic2, 4 runs (143 to 144 atoms): 3,179 to 10,237 s each on 32 vCPUs (AMD EPYC, Intel Xeon).", "a film's one-shot HSE06 single point in VASP, after one in r²SCAN+rVV10, 4 runs (143 to 144 atoms): 4,376 to 8,868 s each on 32 vCPUs (AMD EPYC, Intel Xeon).", "a crystal's single points in VASP, in r²SCAN+rVV10, r²SCAN, PBEsol and the LDA, with Bader's charges by critic2, 2 runs (5 to 24 atoms): 186 to 302 s each on 8 vCPUs (AMD EPYC).", "a crystal's one-shot HSE06 single point in VASP, after one in r²SCAN+rVV10 (24 atoms): 278 s on 16 vCPUs (AMD EPYC).", "a crystal's r²SCAN+rVV10 relaxation in VASP, with steps from PET-MAD (5 atoms): 461 s on 8 vCPUs (AMD EPYC).", "a crystal's one-shot HSE06 single point in VASP, after one in r²SCAN+rVV10, 2 runs (5 to 12 atoms): 135 to 155 s each on 8 vCPUs (AMD EPYC).", "a crystal's single points in VASP, in r²SCAN+rVV10, r²SCAN, PBEsol and the LDA, with Bader's charges by critic2 (12 atoms): 176 s on 16 vCPUs (AMD EPYC)."]}